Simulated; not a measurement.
{"material": "amorphous Y₀.₇Hf₀.₃O₁.₂N₀.₃ on GaN", "family": "amorphous insulators on GaN and silicon carbide", "design": {"channel": "GaN", "host": "Y", "guest": "Hf", "share": 0.3, "nitrogen": 0.2}, "what": "one periodic stack of amorphous Y₀.₇Hf₀.₃O₁.₂N₀.₃ and GaN(0001), with two interfaces", "formula": "Ga120Hf13Y30H18N134O59", "method": "Quenched from the melt with the learned potential PET-MAD, and partly relaxed in r²SCAN with the channel's inner planes held. The barriers use this stack's line-up, HSE06 edges for the channel, and dielectric-dependent PBE0 edges for the vibrating glass. The channel is two mirrored halves, whose backs are capped with hydrogen and face each other across a gap.", "check_against_measurements": {"summary": "Barriers for holes were compared with 18 photoemission values from three groups, mostly of simple oxides on GaN. A change of insulator within one group's values was 0.63 eV off, against 1.03 eV for predicting no change, but among the metal oxides alone it was hardly better than predicting no change. Barriers for electrons failed the same check (1.6 eV off, no better than no change), and oxynitrides, the interface's own dipole and the other properties are unchecked.", "properties": {"barrier for holes": {"bar": "missed, with an error in a change of 0.63 eV, where 0.5 was allowed and predicting no change gives 1.03", "least_change_taken_as_resolved": "0.65 eV"}}, "failed": {"barrier for electrons": "an error in a change of 1.63 eV, against a bar of 0.50 and 1.60 for predicting no change"}}, "known_limit": "Against 12 measured cases on GaN and SiC, ten of this method's conduction edges were within about 0.8 eV, as often high as low. MgO's was about 3 eV too low, and that of an oxide of Al and Ti 1.5 eV too high. So a change in the barrier for electrons between insulators was no better than predicting none.", "caveats": ["By our own rule, a cell is partly crystallised if its cations' strongest Bragg peak is over half a perfect crystal's. Glassy ones have 0.15 to 0.4 of it, and some lie between.", "The hybrid's gaps of these glasses can miss those of real films by about 2 eV either way. Silica's is 9.9 eV against a measured 8.9 (Afanas'ev and Stesmans, 2000), and MgO's barriers on GaN are 2.3 eV for holes and 0.1 for electrons, against a measured 1.2 and 2.8 (Supardan and colleagues, 2019)."], "quench_ps": 13.8, "partly_crystallised": false, "strongest_bragg_peak_of_the_cations": 0.28, "barriers_ev": {"electrons": 0.968, "holes": 0.313}, "r2scan_gap_at_one_k_point_ev": 2.113, "largest_force_left_ev_angstrom": 0.051, "structure_from_learned_potential": {"lattice_angstrom": [[9.567, 5.524, 0.0], [-9.567, 5.524, 0.0], [0.0, 0.0, 45.746]], "sites_fractional": [["Ga", 0.0055, 0.5067, 0.6165], ["Ga", 0.1686, 0.8366, 0.6125], ["Ga", 0.0047, 0.0116, 0.6144], ["Ga", 0.1754, 0.3493, 0.6129], ["Ga", 0.3354, 0.6759, 0.6126], ["Ga", 0.3352, 0.1771, 0.6162], ["Ga", 0.5026, 0.5069, 0.6119], ["Ga", 0.6683, 0.8408, 0.6129], ["Ga", 0.4969, 0.0072, 0.6135], ["Ga", 0.6713, 0.3367, 0.6144], ["Ga", 0.8359, 0.6704, 0.6046], ["Ga", 0.8377, 0.1765, 0.6135], ["N", 0.1664, 0.6694, 0.5986], ["N", 0.3315, 0.0085, 0.5995], ["N", 0.1703, 0.1759, 0.5998], ["N", 0.3422, 0.5134, 0.598], ["N", 0.5031, 0.8425, 0.5992], ["N", 0.5051, 0.3394, 0.6], ["N", 0.6702, 0.6745, 0.5985], ["N", 0.8363, 0.0074, 0.5999], ["N", 0.6678, 0.1715, 0.5994], ["N", 0.8369, 0.5031, 0.5996], ["N", 0.0017, 0.8411, 0.5995], ["N", 0.0034, 0.3417, 0.5996], ["Ga", 0.1662, 0.6661, 0.5566], ["Ga", 0.3337, 0.002, 0.5569], ["Ga", 0.168, 0.1682, 0.5572], ["Ga", 0.3339, 0.5015, 0.556], ["Ga", 0.4999, 0.8345, 0.5566], ["Ga", 0.5002, 0.333, 0.5571], ["Ga", 0.665, 0.6675, 0.5553], ["Ga", 0.8341, 0.0015, 0.557], ["Ga", 0.6667, 0.1668, 0.5568], ["Ga", 0.834, 0.4975, 0.556], ["Ga", 0.0027, 0.8368, 0.5557], ["Ga", 0.0006, 0.3345, 0.557], ["N", 0.0, 0.5, 0.5426], ["N", 0.1667, 0.8333, 0.5426], ["N", 0.0, 0.0, 0.5426], ["N", 0.1667, 0.3333, 0.5426], ["N", 0.3333, 0.6667, 0.5426], ["N", 0.3333, 0.1667, 0.5426], ["N", 0.5, 0.5, 0.5426], ["N", 0.6667, 0.8333, 0.5426], ["N", 0.5, 0.0, 0.5426], ["N", 0.6667, 0.3333, 0.5426], ["N", 0.8333, 0.6667, 0.5426], ["N", 0.8333, 0.1667, 0.5426], ["Ga", 0.0, 0.5, 0.4998], ["Ga", 0.1667, 0.8333, 0.4998], ["Ga", 0.0, 0.0, 0.4998], ["Ga", 0.1667, 0.3333, 0.4998], ["Ga", 0.3333, 0.6667, 0.4998], ["Ga", 0.3333, 0.1667, 0.4998], ["Ga", 0.5, 0.5, 0.4998], ["Ga", 0.6667, 0.8333, 0.4998], ["Ga", 0.5, 0.0, 0.4998], ["Ga", 0.6667, 0.3333, 0.4998], ["Ga", 0.8333, 0.6667, 0.4998], ["Ga", 0.8333, 0.1667, 0.4998], ["N", 0.1667, 0.6667, 0.4858], ["N", 0.3333, 1.0, 0.4858], ["N", 0.1667, 0.1667, 0.4858], ["N", 0.3333, 0.5, 0.4858], ["N", 0.5, 0.8333, 0.4858], ["N", 0.5, 0.3333, 0.4858], ["N", 0.6667, 0.6667, 0.4858], ["N", 0.8333, 1.0, 0.4858], ["N", 0.6667, 0.1667, 0.4858], ["N", 0.8333, 0.5, 0.4858], ["N", 0.0, 0.8333, 0.4858], ["N", 1.0, 0.3333, 0.4858], ["Ga", 0.1667, 0.6667, 0.443], ["Ga", 0.3333, 1.0, 0.443], ["Ga", 0.1667, 0.1667, 0.443], ["Ga", 0.3333, 0.5, 0.443], ["Ga", 0.5, 0.8333, 0.443], ["Ga", 0.5, 0.3333, 0.443], ["Ga", 0.6667, 0.6667, 0.443], ["Ga", 0.8333, 1.0, 0.443], ["Ga", 0.6667, 0.1667, 0.443], ["Ga", 0.8333, 0.5, 0.443], ["Ga", 0.0, 0.8333, 0.443], ["Ga", 1.0, 0.3333, 0.443], ["N", 0.0, 0.5, 0.429], ["N", 0.1667, 0.8333, 0.429], ["N", 0.0, 0.0, 0.429], ["N", 0.1667, 0.3333, 0.429], ["N", 0.3333, 0.6667, 0.429], ["N", 0.3333, 0.1667, 0.429], ["N", 0.5, 0.5, 0.429], ["N", 0.6667, 0.8333, 0.429], ["N", 0.5, 0.0, 0.429], ["N", 0.6667, 0.3333, 0.429], ["N", 0.8333, 0.6667, 0.429], ["N", 0.8333, 0.1667, 0.429], ["Ga", 0.0, 0.5, 0.3862], ["Ga", 0.1667, 0.8333, 0.3862], ["Ga", 0.0, 0.0, 0.3862], ["Ga", 0.1667, 0.3333, 0.3862], ["Ga", 0.3333, 0.6667, 0.3862], ["Ga", 0.3333, 0.1667, 0.3862], ["Ga", 0.5, 0.5, 0.3862], ["Ga", 0.6667, 0.8333, 0.3862], ["Ga", 0.5, 0.0, 0.3862], ["Ga", 0.6667, 0.3333, 0.3862], ["Ga", 0.8333, 0.6667, 0.3862], ["Ga", 0.8333, 0.1667, 0.3862], ["N", 0.1667, 0.6667, 0.3722], ["N", 0.3333, 1.0, 0.3722], ["N", 0.1667, 0.1667, 0.3722], ["N", 0.3333, 0.5, 0.3722], ["N", 0.5, 0.8333, 0.3722], ["N", 0.5, 0.3333, 0.3722], ["N", 0.6667, 0.6667, 0.3722], ["N", 0.8333, 1.0, 0.3722], ["N", 0.6667, 0.1667, 0.3722], ["N", 0.8333, 0.5, 0.3722], ["N", 0.0, 0.8333, 0.3722], ["N", 1.0, 0.3333, 0.3722], ["H", 0.3333, 1.0, 0.3499], ["H", 0.1667, 0.1667, 0.3499], ["H", 0.3333, 0.5, 0.3499], ["H", 0.5, 0.8333, 0.3499], ["H", 0.6667, 0.6667, 0.3499], ["H", 0.6667, 0.1667, 0.3499], ["H", 0.8333, 0.5, 0.3499], ["H", 0.0, 0.8333, 0.3499], ["H", 1.0, 0.3333, 0.3499], ["Ga", 0.002, 0.4973, 0.9995], ["Ga", 0.1637, 0.8305, 0.0021], ["Ga", 0.0042, 0.9996, 0.0022], ["Ga", 0.1676, 0.3362, 0.998], ["Ga", 0.3317, 0.664, 0.0023], ["Ga", 0.3352, 0.1652, 0.9958], ["Ga", 0.5005, 0.4921, 0.9996], ["Ga", 0.664, 0.8279, 1.0], ["Ga", 0.4963, 0.0003, 0.9994], ["Ga", 0.6737, 0.3318, 0.0001], ["Ga", 0.83, 0.6658, 0.9995], ["Ga", 0.8283, 0.1563, 0.002], ["N", 0.164, 0.6626, 0.0148], ["N", 0.3305, 0.9997, 0.0138], ["N", 0.1715, 0.171, 0.0127], ["N", 0.3348, 0.4968, 0.0136], ["N", 0.4993, 0.8338, 0.0138], ["N", 0.5023, 0.3266, 0.0134], ["N", 0.6634, 0.6618, 0.0142], ["N", 0.8326, 0.9929, 0.015], ["N", 0.6647, 0.1621, 0.0144], ["N", 0.8374, 0.5016, 0.0134], ["N", 0.9962, 0.8299, 0.0149], ["N", 0.998, 0.3289, 0.013], ["Ga", 0.1659, 0.666, 0.0573], ["Ga", 0.3335, 0.0011, 0.0564], ["Ga", 0.1688, 0.1683, 0.056], ["Ga", 0.3338, 0.499, 0.0566], ["Ga", 0.5005, 0.8342, 0.0567], ["Ga", 0.4998, 0.3317, 0.0561], ["Ga", 0.6663, 0.6659, 0.0567], ["Ga", 0.8331, 0.9986, 0.0573], ["Ga", 0.6658, 0.166, 0.0569], ["Ga", 0.834, 0.5005, 0.0564], ["Ga", 0.999, 0.8325, 0.0572], ["Ga", 0.0004, 0.3331, 0.0564], ["N", 0.0, 0.5, 0.0708], ["N", 0.1667, 0.8333, 0.0708], ["N", 0.0, 0.0, 0.0708], ["N", 0.1667, 0.3333, 0.0708], ["N", 0.3333, 0.6667, 0.0708], ["N", 0.3333, 0.1667, 0.0708], ["N", 0.5, 0.5, 0.0708], ["N", 0.6667, 0.8333, 0.0708], ["N", 0.5, 0.0, 0.0708], ["N", 0.6667, 0.3333, 0.0708], ["N", 0.8333, 0.6667, 0.0708], ["N", 0.8333, 0.1667, 0.0708], ["Ga", 0.0, 0.5, 0.1135], ["Ga", 0.1667, 0.8333, 0.1135], ["Ga", 0.0, 0.0, 0.1135], ["Ga", 0.1667, 0.3333, 0.1135], ["Ga", 0.3333, 0.6667, 0.1135], ["Ga", 0.3333, 0.1667, 0.1135], ["Ga", 0.5, 0.5, 0.1135], ["Ga", 0.6667, 0.8333, 0.1135], ["Ga", 0.5, 0.0, 0.1135], ["Ga", 0.6667, 0.3333, 0.1135], ["Ga", 0.8333, 0.6667, 0.1135], ["Ga", 0.8333, 0.1667, 0.1135], ["N", 0.1667, 0.6667, 0.1275], ["N", 0.3333, 1.0, 0.1275], ["N", 0.1667, 0.1667, 0.1275], ["N", 0.3333, 0.5, 0.1275], ["N", 0.5, 0.8333, 0.1275], ["N", 0.5, 0.3333, 0.1275], ["N", 0.6667, 0.6667, 0.1275], ["N", 0.8333, 1.0, 0.1275], ["N", 0.6667, 0.1667, 0.1275], ["N", 0.8333, 0.5, 0.1275], ["N", 0.0, 0.8333, 0.1275], ["N", 1.0, 0.3333, 0.1275], ["Ga", 0.1667, 0.6667, 0.1703], ["Ga", 0.3333, 1.0, 0.1703], ["Ga", 0.1667, 0.1667, 0.1703], ["Ga", 0.3333, 0.5, 0.1703], ["Ga", 0.5, 0.8333, 0.1703], ["Ga", 0.5, 0.3333, 0.1703], ["Ga", 0.6667, 0.6667, 0.1703], ["Ga", 0.8333, 1.0, 0.1703], ["Ga", 0.6667, 0.1667, 0.1703], ["Ga", 0.8333, 0.5, 0.1703], ["Ga", 0.0, 0.8333, 0.1703], ["Ga", 1.0, 0.3333, 0.1703], ["N", 0.0, 0.5, 0.1843], ["N", 0.1667, 0.8333, 0.1843], ["N", 0.0, 0.0, 0.1843], ["N", 0.1667, 0.3333, 0.1843], ["N", 0.3333, 0.6667, 0.1843], ["N", 0.3333, 0.1667, 0.1843], ["N", 0.5, 0.5, 0.1843], ["N", 0.6667, 0.8333, 0.1843], ["N", 0.5, 0.0, 0.1843], ["N", 0.6667, 0.3333, 0.1843], ["N", 0.8333, 0.6667, 0.1843], ["N", 0.8333, 0.1667, 0.1843], ["Ga", 0.0, 0.5, 0.2271], ["Ga", 0.1667, 0.8333, 0.2271], ["Ga", 0.0, 0.0, 0.2271], ["Ga", 0.1667, 0.3333, 0.2271], ["Ga", 0.3333, 0.6667, 0.2271], ["Ga", 0.3333, 0.1667, 0.2271], ["Ga", 0.5, 0.5, 0.2271], ["Ga", 0.6667, 0.8333, 0.2271], ["Ga", 0.5, 0.0, 0.2271], ["Ga", 0.6667, 0.3333, 0.2271], ["Ga", 0.8333, 0.6667, 0.2271], ["Ga", 0.8333, 0.1667, 0.2271], ["N", 0.1667, 0.6667, 0.2411], ["N", 0.3333, 1.0, 0.2411], ["N", 0.1667, 0.1667, 0.2411], ["N", 0.3333, 0.5, 0.2411], ["N", 0.5, 0.8333, 0.2411], ["N", 0.5, 0.3333, 0.2411], ["N", 0.6667, 0.6667, 0.2411], ["N", 0.8333, 1.0, 0.2411], ["N", 0.6667, 0.1667, 0.2411], ["N", 0.8333, 0.5, 0.2411], ["N", 0.0, 0.8333, 0.2411], ["N", 1.0, 0.3333, 0.2411], ["H", 0.3333, 1.0, 0.2634], ["H", 0.1667, 0.1667, 0.2634], ["H", 0.3333, 0.5, 0.2634], ["H", 0.5, 0.8333, 0.2634], ["H", 0.6667, 0.6667, 0.2634], ["H", 0.6667, 0.1667, 0.2634], ["H", 0.8333, 0.5, 0.2634], ["H", 0.0, 0.8333, 0.2634], ["H", 1.0, 0.3333, 0.2634], ["Y", 0.707, 0.8745, 0.8653], ["O", 0.5094, 0.7412, 0.8461], ["O", 0.1804, 0.6345, 0.787], ["O", 0.5318, 0.5256, 0.6523], ["Hf", 0.1375, 0.467, 0.8148], ["Y", 0.0211, 0.2241, 0.8695], ["N", 0.2259, 0.5634, 0.8528], ["O", 0.4756, 0.9941, 0.9586], ["Y", 0.2834, 0.1341, 0.8665], ["N", 0.3461, 0.2047, 0.6578], ["O", 0.7095, 0.3309, 0.9601], ["N", 0.2009, 0.813, 0.711], ["O", 0.0073, 0.2974, 0.703], ["Y", 0.2699, 0.4804, 0.747], ["Hf", 0.0546, 0.5714, 0.8712], ["O", 0.333, 0.5023, 0.8011], ["O", 0.9022, 0.7499, 0.7143], ["O", 0.3361, 0.6984, 0.6528], ["O", 0.5217, 0.8422, 0.7073], ["Y", 0.858, 0.2933, 0.9335], ["O", 0.17, 0.3619, 0.9565], ["O", 0.4158, 0.6202, 0.9109], ["N", 0.6034, 0.1969, 0.8333], ["N", 0.2474, 0.2978, 0.8863], ["Y", 0.7695, 0.1277, 0.8075], ["N", 0.5646, 0.3781, 0.7178], ["N", 0.8166, 0.9634, 0.7804], ["Hf", 0.5263, 0.3655, 0.6731], ["O", 0.4852, 0.0158, 0.6535], ["Hf", 0.8323, 0.7913, 0.7946], ["Y", 0.2899, 0.965, 0.9322], ["O", 0.5156, 0.4709, 0.9599], ["O", 0.0436, 0.9206, 0.7904], ["O", 0.94, 0.1389, 0.9129], ["O", 0.0276, 0.2582, 0.8206], ["O", 0.5367, 0.4545, 0.8394], ["Y", 0.3536, 0.8041, 0.8704], ["O", 0.5655, 0.9226, 0.8936], ["O", 0.9364, 0.6761, 0.7733], ["O", 0.806, 0.8372, 0.9044], ["O", 0.2816, 0.2839, 0.7675], ["O", 0.361, 0.8907, 0.8253], ["Y", 0.6451, 0.6407, 0.932], ["Hf", 0.8739, 0.3511, 0.6829], ["Hf", 0.6222, 0.12, 0.8723], ["O", 0.1412, 0.9933, 0.9039], ["O", 0.8125, 0.7688, 0.8382], ["Hf", 0.6479, 0.2573, 0.7367], ["O", 0.5541, 0.9877, 0.7823], ["O", 0.5824, 0.4731, 0.898], ["O", 0.6671, 0.834, 0.6534], ["O", 0.7258, 0.1655, 0.7113], ["O", 0.0637, 0.0505, 0.8499], ["O", 0.1832, 0.0796, 0.715], ["Y", 0.8408, 0.845, 0.6805], ["O", 0.1202, 0.7756, 0.8544], ["Y", 0.172, 0.1923, 0.9318], ["Y", 0.1181, 0.1318, 0.8028], ["Y", 0.6476, 0.0035, 0.6766], ["N", 0.7793, 0.0906, 0.855], ["Y", 0.8951, 0.1677, 0.7393], ["O", 0.3167, 0.1524, 0.8183], ["O", 0.7025, 0.289, 0.8979], ["Y", 0.3826, 0.8678, 0.7384], ["O", 0.8265, 0.1891, 0.6537], ["O", 0.3266, 0.3746, 0.7101], ["O", 0.6402, 0.6659, 0.7072], ["O", 0.5089, 0.2478, 0.7708], ["N", 0.8328, 0.4481, 0.7226], ["Y", 0.4277, 0.7497, 0.8034], ["Hf", 0.4504, 0.0839, 0.8022], ["O", 0.0074, 0.0154, 0.6548], ["Y", 0.4913, 0.8303, 0.9381], ["Hf", 0.1716, 0.6688, 0.6783], ["Y", 0.6518, 0.8159, 0.7422], ["O", 0.8949, 0.6071, 0.8891], ["O", 0.4107, 0.0424, 0.8869], ["Y", 0.0866, 0.8763, 0.7402], ["O", 0.8119, 0.1223, 0.9618], ["N", 0.9995, 0.5134, 0.6577], ["Hf", 0.7359, 0.5797, 0.7314], ["O", 0.0268, 0.4128, 0.8996], ["O", 0.1404, 0.8203, 0.9624], ["Y", 0.4865, 0.4254, 0.7947], ["N", 0.3369, 0.1646, 0.9538], ["O", 0.4343, 0.7063, 0.7577], ["N", 0.6622, 0.8218, 0.9583], ["N", 0.6656, 0.6295, 0.7702], ["Y", 0.1378, 0.7921, 0.8064], ["O", 0.7864, 0.2654, 0.7689], ["O", 0.3173, 0.6618, 0.9622], ["Y", 0.5418, 0.3152, 0.9347], ["Y", 0.9809, 0.8425, 0.8742], ["Y", 0.9907, 0.6566, 0.9366], ["Hf", 0.3616, 0.2324, 0.7338], ["Y", 0.1447, 0.2256, 0.6795], ["O", 0.1645, 0.8247, 0.6522], ["Y", 0.9546, 0.4907, 0.7635], ["O", 0.2115, 0.3916, 0.6511], ["O", 0.2794, 0.9398, 0.7718], ["O", 0.2529, 0.5878, 0.7079], ["Y", 0.4058, 0.508, 0.8687], ["Y", 0.3053, 0.0031, 0.6791], ["O", 0.6832, 0.3489, 0.6559], ["Hf", 0.8456, 0.9768, 0.9404], ["O", 0.8214, 0.9779, 0.7111], ["O", 0.0113, 0.0116, 0.9612], ["N", 0.1969, 0.7007, 0.9085], ["O", 0.8212, 0.6627, 0.9585], ["Hf", 0.2144, 0.5354, 0.9292], ["O", 0.4499, 0.0971, 0.7202], ["O", 0.0638, 0.3673, 0.7656], ["Y", 0.7003, 0.447, 0.8635], ["O", 0.9623, 0.4855, 0.8311], ["O", 0.0132, 0.4927, 0.9571], ["Y", 0.4407, 0.6238, 0.6823]]}, "structure_after_r2scan": {"lattice_angstrom": [[9.567, 5.524, 0.0], [-9.567, 5.524, 0.0], [0.0, 0.0, 45.746]], "sites_fractional": [["Ga", 0.0035, 0.5034, 0.6168], ["Ga", 0.1674, 0.8334, 0.6126], ["Ga", 0.0029, 0.0082, 0.6146], ["Ga", 0.1739, 0.3463, 0.6135], ["Ga", 0.3346, 0.6734, 0.6127], ["Ga", 0.3333, 0.1736, 0.6164], ["Ga", 0.5017, 0.5044, 0.612], ["Ga", 0.6677, 0.8379, 0.6131], ["Ga", 0.4959, 0.0045, 0.614], ["Ga", 0.6701, 0.3341, 0.6143], ["Ga", 0.835, 0.6679, 0.6048], ["Ga", 0.8356, 0.1731, 0.6138], ["N", 0.1654, 0.6667, 0.5988], ["N", 0.3306, 0.0056, 0.5996], ["N", 0.1688, 0.1734, 0.6], ["N", 0.3407, 0.5106, 0.5982], ["N", 0.5024, 0.8401, 0.5994], ["N", 0.5038, 0.3369, 0.6], ["N", 0.6691, 0.6719, 0.5985], ["N", 0.8353, 0.005, 0.5999], ["N", 0.6664, 0.1689, 0.5994], ["N", 0.8357, 0.5006, 0.5995], ["N", 0.001, 0.8386, 0.5995], ["N", 0.0021, 0.3388, 0.5998], ["Ga", 0.1661, 0.6657, 0.5567], ["Ga", 0.3337, 0.0018, 0.5571], ["Ga", 0.1678, 0.168, 0.5574], ["Ga", 0.3337, 0.5013, 0.5562], ["Ga", 0.4999, 0.8344, 0.5569], ["Ga", 0.5, 0.3326, 0.5572], ["Ga", 0.6649, 0.6673, 0.5555], ["Ga", 0.834, 0.0014, 0.5571], ["Ga", 0.6664, 0.1664, 0.557], ["Ga", 0.8339, 0.4973, 0.5562], ["Ga", 0.0026, 0.8366, 0.5559], ["Ga", 0.0005, 0.3341, 0.5573], ["N", 0.0, 0.5, 0.5426], ["N", 0.1667, 0.8333, 0.5426], ["N", 0.0, 0.0, 0.5426], ["N", 0.1667, 0.3333, 0.5426], ["N", 0.3333, 0.6667, 0.5426], ["N", 0.3333, 0.1667, 0.5426], ["N", 0.5, 0.5, 0.5426], ["N", 0.6667, 0.8333, 0.5426], ["N", 0.5, 0.0, 0.5426], ["N", 0.6667, 0.3333, 0.5426], ["N", 0.8333, 0.6667, 0.5426], ["N", 0.8333, 0.1667, 0.5426], ["Ga", 0.0, 0.5, 0.4998], ["Ga", 0.1667, 0.8333, 0.4998], ["Ga", 0.0, 0.0, 0.4998], ["Ga", 0.1667, 0.3333, 0.4998], ["Ga", 0.3333, 0.6667, 0.4998], ["Ga", 0.3333, 0.1667, 0.4998], ["Ga", 0.5, 0.5, 0.4998], ["Ga", 0.6667, 0.8333, 0.4998], ["Ga", 0.5, 0.0, 0.4998], ["Ga", 0.6667, 0.3333, 0.4998], ["Ga", 0.8333, 0.6667, 0.4998], ["Ga", 0.8333, 0.1667, 0.4998], ["N", 0.1667, 0.6667, 0.4858], ["N", 0.3333, 1.0, 0.4858], ["N", 0.1667, 0.1667, 0.4858], ["N", 0.3333, 0.5, 0.4858], ["N", 0.5, 0.8333, 0.4858], ["N", 0.5, 0.3333, 0.4858], ["N", 0.6667, 0.6667, 0.4858], ["N", 0.8333, 1.0, 0.4858], ["N", 0.6667, 0.1667, 0.4858], ["N", 0.8333, 0.5, 0.4858], ["N", 0.0, 0.8333, 0.4858], ["N", 1.0, 0.3333, 0.4858], ["Ga", 0.1667, 0.6667, 0.443], ["Ga", 0.3333, 1.0, 0.443], ["Ga", 0.1667, 0.1667, 0.443], ["Ga", 0.3333, 0.5, 0.443], ["Ga", 0.5, 0.8333, 0.443], ["Ga", 0.5, 0.3333, 0.443], ["Ga", 0.6667, 0.6667, 0.443], ["Ga", 0.8333, 1.0, 0.443], ["Ga", 0.6667, 0.1667, 0.443], ["Ga", 0.8333, 0.5, 0.443], ["Ga", 0.0, 0.8333, 0.443], ["Ga", 1.0, 0.3333, 0.443], ["N", 0.0, 0.5, 0.429], ["N", 0.1667, 0.8333, 0.429], ["N", 0.0, 0.0, 0.429], ["N", 0.1667, 0.3333, 0.429], ["N", 0.3333, 0.6667, 0.429], ["N", 0.3333, 0.1667, 0.429], ["N", 0.5, 0.5, 0.429], ["N", 0.6667, 0.8333, 0.429], ["N", 0.5, 0.0, 0.429], ["N", 0.6667, 0.3333, 0.429], ["N", 0.8333, 0.6667, 0.429], ["N", 0.8333, 0.1667, 0.429], ["Ga", 0.0, 0.5, 0.3862], ["Ga", 0.1667, 0.8333, 0.3862], ["Ga", 0.0, 0.0, 0.3862], ["Ga", 0.1667, 0.3333, 0.3862], ["Ga", 0.3333, 0.6667, 0.3862], ["Ga", 0.3333, 0.1667, 0.3862], ["Ga", 0.5, 0.5, 0.3862], ["Ga", 0.6667, 0.8333, 0.3862], ["Ga", 0.5, 0.0, 0.3862], ["Ga", 0.6667, 0.3333, 0.3862], ["Ga", 0.8333, 0.6667, 0.3862], ["Ga", 0.8333, 0.1667, 0.3862], ["N", 0.1667, 0.6667, 0.3722], ["N", 0.3333, 1.0, 0.3722], ["N", 0.1667, 0.1667, 0.3722], ["N", 0.3333, 0.5, 0.3722], ["N", 0.5, 0.8333, 0.3722], ["N", 0.5, 0.3333, 0.3722], ["N", 0.6667, 0.6667, 0.3722], ["N", 0.8333, 1.0, 0.3722], ["N", 0.6667, 0.1667, 0.3722], ["N", 0.8333, 0.5, 0.3722], ["N", 0.0, 0.8333, 0.3722], ["N", 1.0, 0.3333, 0.3722], ["H", 0.3333, 1.0, 0.3499], ["H", 0.1667, 0.1667, 0.3499], ["H", 0.3333, 0.5, 0.3499], ["H", 0.5, 0.8333, 0.3499], ["H", 0.6667, 0.6667, 0.3499], ["H", 0.6667, 0.1667, 0.3499], ["H", 0.8333, 0.5, 0.3499], ["H", 0.0, 0.8333, 0.3499], ["H", 1.0, 0.3333, 0.3499], ["Ga", 0.0006, 0.4952, 0.9997], ["Ga", 0.1629, 0.8288, 0.0022], ["Ga", 0.0024, 0.9978, 0.0022], ["Ga", 0.1663, 0.3341, 0.998], ["Ga", 0.3304, 0.6619, 0.0023], ["Ga", 0.3339, 0.1631, 0.9958], ["Ga", 0.4997, 0.4902, 0.9994], ["Ga", 0.6626, 0.8257, 0.9998], ["Ga", 0.4953, 0.998, 0.9993], ["Ga", 0.6719, 0.3301, 0.9998], ["Ga", 0.8296, 0.664, 0.9998], ["Ga", 0.8271, 0.1549, 0.002], ["N", 0.1632, 0.6608, 0.0149], ["N", 0.3299, 0.9978, 0.0139], ["N", 0.1699, 0.1691, 0.0127], ["N", 0.334, 0.4949, 0.0135], ["N", 0.4981, 0.8317, 0.0139], ["N", 0.5015, 0.3252, 0.0134], ["N", 0.6626, 0.6598, 0.0142], ["N", 0.8315, 0.9916, 0.015], ["N", 0.6636, 0.1608, 0.0143], ["N", 0.8361, 0.4994, 0.0135], ["N", 0.9957, 0.8289, 0.0149], ["N", 0.9971, 0.3272, 0.0132], ["Ga", 0.1658, 0.6658, 0.0572], ["Ga", 0.3335, 0.001, 0.0563], ["Ga", 0.1686, 0.1681, 0.0559], ["Ga", 0.3337, 0.4987, 0.0564], ["Ga", 0.5003, 0.8341, 0.0566], ["Ga", 0.4998, 0.3315, 0.056], ["Ga", 0.6661, 0.6657, 0.0566], ["Ga", 0.8329, 0.9985, 0.0572], ["Ga", 0.6656, 0.1659, 0.0568], ["Ga", 0.8338, 0.5002, 0.0564], ["Ga", 0.9989, 0.8324, 0.0572], ["Ga", 0.0003, 0.3329, 0.0564], ["N", 0.0, 0.5, 0.0708], ["N", 0.1667, 0.8333, 0.0708], ["N", 0.0, 0.0, 0.0708], ["N", 0.1667, 0.3333, 0.0708], ["N", 0.3333, 0.6667, 0.0708], ["N", 0.3333, 0.1667, 0.0708], ["N", 0.5, 0.5, 0.0708], ["N", 0.6667, 0.8333, 0.0708], ["N", 0.5, 0.0, 0.0708], ["N", 0.6667, 0.3333, 0.0708], ["N", 0.8333, 0.6667, 0.0708], ["N", 0.8333, 0.1667, 0.0708], ["Ga", 0.0, 0.5, 0.1135], ["Ga", 0.1667, 0.8333, 0.1135], ["Ga", 0.0, 0.0, 0.1135], ["Ga", 0.1667, 0.3333, 0.1135], ["Ga", 0.3333, 0.6667, 0.1135], ["Ga", 0.3333, 0.1667, 0.1135], ["Ga", 0.5, 0.5, 0.1135], ["Ga", 0.6667, 0.8333, 0.1135], ["Ga", 0.5, 0.0, 0.1135], ["Ga", 0.6667, 0.3333, 0.1135], ["Ga", 0.8333, 0.6667, 0.1135], ["Ga", 0.8333, 0.1667, 0.1135], ["N", 0.1667, 0.6667, 0.1275], ["N", 0.3333, 1.0, 0.1275], ["N", 0.1667, 0.1667, 0.1275], ["N", 0.3333, 0.5, 0.1275], ["N", 0.5, 0.8333, 0.1275], ["N", 0.5, 0.3333, 0.1275], ["N", 0.6667, 0.6667, 0.1275], ["N", 0.8333, 1.0, 0.1275], ["N", 0.6667, 0.1667, 0.1275], ["N", 0.8333, 0.5, 0.1275], ["N", 0.0, 0.8333, 0.1275], ["N", 1.0, 0.3333, 0.1275], ["Ga", 0.1667, 0.6667, 0.1703], ["Ga", 0.3333, 1.0, 0.1703], ["Ga", 0.1667, 0.1667, 0.1703], ["Ga", 0.3333, 0.5, 0.1703], ["Ga", 0.5, 0.8333, 0.1703], ["Ga", 0.5, 0.3333, 0.1703], ["Ga", 0.6667, 0.6667, 0.1703], ["Ga", 0.8333, 1.0, 0.1703], ["Ga", 0.6667, 0.1667, 0.1703], ["Ga", 0.8333, 0.5, 0.1703], ["Ga", 0.0, 0.8333, 0.1703], ["Ga", 1.0, 0.3333, 0.1703], ["N", 0.0, 0.5, 0.1843], ["N", 0.1667, 0.8333, 0.1843], ["N", 0.0, 0.0, 0.1843], ["N", 0.1667, 0.3333, 0.1843], ["N", 0.3333, 0.6667, 0.1843], ["N", 0.3333, 0.1667, 0.1843], ["N", 0.5, 0.5, 0.1843], ["N", 0.6667, 0.8333, 0.1843], ["N", 0.5, 0.0, 0.1843], ["N", 0.6667, 0.3333, 0.1843], ["N", 0.8333, 0.6667, 0.1843], ["N", 0.8333, 0.1667, 0.1843], ["Ga", 0.0, 0.5, 0.2271], ["Ga", 0.1667, 0.8333, 0.2271], ["Ga", 0.0, 0.0, 0.2271], ["Ga", 0.1667, 0.3333, 0.2271], ["Ga", 0.3333, 0.6667, 0.2271], ["Ga", 0.3333, 0.1667, 0.2271], ["Ga", 0.5, 0.5, 0.2271], ["Ga", 0.6667, 0.8333, 0.2271], ["Ga", 0.5, 0.0, 0.2271], ["Ga", 0.6667, 0.3333, 0.2271], ["Ga", 0.8333, 0.6667, 0.2271], ["Ga", 0.8333, 0.1667, 0.2271], ["N", 0.1667, 0.6667, 0.2411], ["N", 0.3333, 1.0, 0.2411], ["N", 0.1667, 0.1667, 0.2411], ["N", 0.3333, 0.5, 0.2411], ["N", 0.5, 0.8333, 0.2411], ["N", 0.5, 0.3333, 0.2411], ["N", 0.6667, 0.6667, 0.2411], ["N", 0.8333, 1.0, 0.2411], ["N", 0.6667, 0.1667, 0.2411], ["N", 0.8333, 0.5, 0.2411], ["N", 0.0, 0.8333, 0.2411], ["N", 1.0, 0.3333, 0.2411], ["H", 0.3333, 1.0, 0.2634], ["H", 0.1667, 0.1667, 0.2634], ["H", 0.3333, 0.5, 0.2634], ["H", 0.5, 0.8333, 0.2634], ["H", 0.6667, 0.6667, 0.2634], ["H", 0.6667, 0.1667, 0.2634], ["H", 0.8333, 0.5, 0.2634], ["H", 0.0, 0.8333, 0.2634], ["H", 1.0, 0.3333, 0.2634], ["Y", 0.7026, 0.8657, 0.865], ["O", 0.5046, 0.7309, 0.8462], ["O", 0.1769, 0.6237, 0.7867], ["O", 0.5285, 0.5191, 0.6522], ["Hf", 0.1304, 0.457, 0.8148], ["Y", 0.0154, 0.216, 0.8695], ["N", 0.2204, 0.5549, 0.8527], ["O", 0.4723, 0.9859, 0.9589], ["Y", 0.2779, 0.1244, 0.8664], ["N", 0.3427, 0.1975, 0.6581], ["O", 0.7033, 0.3266, 0.9597], ["N", 0.193, 0.8023, 0.711], ["O", 0.002, 0.2885, 0.703], ["Y", 0.2625, 0.4689, 0.7472], ["Hf", 0.0519, 0.5666, 0.8715], ["O", 0.3255, 0.4888, 0.802], ["O", 0.8929, 0.7426, 0.7161], ["O", 0.3327, 0.6903, 0.6529], ["O", 0.5154, 0.8304, 0.7075], ["Y", 0.8546, 0.2899, 0.9332], ["O", 0.1663, 0.3552, 0.9567], ["O", 0.4101, 0.6118, 0.9109], ["N", 0.5968, 0.1834, 0.8327], ["N", 0.2436, 0.2892, 0.8865], ["Y", 0.7616, 0.1158, 0.8074], ["N", 0.5575, 0.3638, 0.7173], ["N", 0.8035, 0.9442, 0.7818], ["Hf", 0.5224, 0.3581, 0.6727], ["O", 0.4818, 0.0078, 0.6539], ["Hf", 0.8252, 0.7757, 0.7951], ["Y", 0.2881, 0.9598, 0.9322], ["O", 0.516, 0.4675, 0.9599], ["O", 0.0363, 0.9092, 0.7915], ["O", 0.9367, 0.1366, 0.9131], ["O", 0.0199, 0.2483, 0.8207], ["O", 0.5296, 0.4406, 0.8398], ["Y", 0.3504, 0.7957, 0.8702], ["O", 0.5608, 0.9146, 0.8934], ["O", 0.9348, 0.6654, 0.7745], ["O", 0.8032, 0.8333, 0.9046], ["O", 0.2727, 0.2709, 0.7674], ["O", 0.3551, 0.8784, 0.8251], ["Y", 0.6478, 0.6371, 0.9321], ["Hf", 0.8683, 0.3428, 0.683], ["Hf", 0.6179, 0.1131, 0.872], ["O", 0.1365, 0.9854, 0.9045], ["O", 0.8063, 0.7524, 0.8388], ["Hf", 0.6393, 0.2431, 0.7368], ["O", 0.5452, 0.9775, 0.7811], ["O", 0.582, 0.4714, 0.8978], ["O", 0.667, 0.8279, 0.6534], ["O", 0.7201, 0.1552, 0.7111], ["O", 0.0566, 0.0424, 0.8504], ["O", 0.1757, 0.0693, 0.7152], ["Y", 0.838, 0.8371, 0.6811], ["O", 0.1179, 0.7706, 0.8551], ["Y", 0.1674, 0.1848, 0.9315], ["Y", 0.1105, 0.1205, 0.8033], ["Y", 0.6432, 0.9924, 0.6772], ["N", 0.7753, 0.0826, 0.8553], ["Y", 0.8896, 0.1591, 0.7391], ["O", 0.3103, 0.1421, 0.8183], ["O", 0.7003, 0.2842, 0.897], ["Y", 0.3743, 0.853, 0.7388], ["O", 0.8208, 0.1804, 0.6538], ["O", 0.3214, 0.3657, 0.7102], ["O", 0.6327, 0.654, 0.7069], ["O", 0.5005, 0.235, 0.7706], ["N", 0.8251, 0.4362, 0.7226], ["Y", 0.4212, 0.736, 0.8036], ["Hf", 0.4424, 0.0701, 0.8018], ["O", 0.0045, 0.0082, 0.655], ["Y", 0.4856, 0.8218, 0.9376], ["Hf", 0.1672, 0.6607, 0.6782], ["Y", 0.6453, 0.8032, 0.7426], ["O", 0.8927, 0.6014, 0.8899], ["O", 0.4086, 0.0397, 0.8877], ["Y", 0.0807, 0.866, 0.7407], ["O", 0.8094, 0.1204, 0.962], ["N", 0.9929, 0.5064, 0.6579], ["Hf", 0.7259, 0.5661, 0.731], ["O", 0.0259, 0.4099, 0.9002], ["O", 0.1393, 0.816, 0.9627], ["Y", 0.4768, 0.4093, 0.7952], ["N", 0.3334, 0.1599, 0.9541], ["O", 0.4295, 0.6919, 0.7579], ["N", 0.6586, 0.8174, 0.9584], ["N", 0.6594, 0.6122, 0.7702], ["Y", 0.1299, 0.7785, 0.8067], ["O", 0.7799, 0.2542, 0.7688], ["O", 0.3145, 0.6544, 0.9623], ["Y", 0.5365, 0.3098, 0.9337], ["Y", 0.976, 0.8348, 0.8744], ["Y", 0.9902, 0.653, 0.9368], ["Hf", 0.3545, 0.2214, 0.7338], ["Y", 0.1393, 0.2163, 0.6798], ["O", 0.1611, 0.8171, 0.6521], ["Y", 0.9482, 0.4795, 0.7633], ["O", 0.2082, 0.3845, 0.6518], ["O", 0.27, 0.9262, 0.7719], ["O", 0.2459, 0.5789, 0.7082], ["Y", 0.4032, 0.4995, 0.8689], ["Y", 0.2997, 0.9941, 0.6794], ["O", 0.6798, 0.3436, 0.6557], ["Hf", 0.8407, 0.974, 0.9402], ["O", 0.8156, 0.9685, 0.7114], ["O", 0.0044, 0.0067, 0.9614], ["N", 0.196, 0.6967, 0.9089], ["O", 0.822, 0.6599, 0.9591], ["Hf", 0.2123, 0.5285, 0.9291], ["O", 0.4411, 0.0834, 0.7207], ["O", 0.0567, 0.355, 0.7659], ["Y", 0.6999, 0.4446, 0.863], ["O", 0.9588, 0.4823, 0.8316], ["O", 0.0085, 0.4876, 0.9577], ["Y", 0.4325, 0.6117, 0.6828]]}, "definitions": "The barrier for holes is the channel's valence edge less the insulator's, and that for electrons is the insulator's conduction edge less the channel's. By our own rule, the glass's valence edge passes over one filled level for every 20 anions, which in oxides usually puts it 0.2 to 0.7 eV under the highest, and with nitrogen can put it further. Its conduction edge passes over up to as many empty levels that are spread over fewer than ten atoms.", "run_times": ["r²SCAN and HSE06 on the channel's crystal (4 atoms): 11 s on 16 vCPUs (Intel Xeon).", "melt, quench and vibrations of the glass with PET-MAD, 6 runs (100 atoms): 1,545 to 2,049 s each on 4 vCPUs (AMD EPYC).", "r²SCAN relaxation of the glass in the DFT code, 6 runs (100 atoms): 131 to 316 s each on 16 vCPUs (AMD EPYC, Intel Xeon).", "levels of the glass in the DFT code, once with HSE06 and twice with dielectric-dependent PBE0, 6 runs (100 atoms): 417 to 570 s each on 16 vCPUs (Intel Xeon).", "melt and quench of the insulator on the channel with PET-MAD, 10 runs (284 atoms): 1,032 to 2,130 s each on 16 vCPUs (AMD EPYC, Intel Xeon).", "r²SCAN relaxation of the stack in the DFT code, 10 runs (374 atoms): 495 to 1,016 s each on 16 vCPUs (AMD EPYC, Intel Xeon)."]}